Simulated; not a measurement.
{"formula": "K2Cu2UTe4", "space_group": "C2/m", "property": "relaxed structure and formation energy", "method": {"name": "r²SCAN+rVV10", "program": "dft", "known_error": "On compounds of Pa to Cm in our tests, with or without rVV10, it missed over 50 measured formation enthalpies by 0.07 to 0.08 eV per atom and 147 volumes by 2.2% on average. Its competing phases and elements may have used any of our builds. Put on one zero, their energies agreed within 0.13 meV per atom in nine of ten, but about one magnetic run in fifty ended in another state."}, "notes": ["A learned potential took the relaxation's first steps, and DFT finished it. No distortion of lower symmetry was looked for, except any that an order of spins or orbitals brings, so the crystal may be unstable against one.", "The values with spin–orbit coupling rest on a further run, with no atom moved and the spins started along c. All the others leave it out. With Pa to Cm we haven't tested the coupling's effect on the formation energy against measurement, and it can differ much between functionals and between programs.", "The hull is built from a list of measured and predicted phases of these elements, in the same method. Most of those were relaxed by a learned potential and then loosely by DFT, which in a few left the potential's cell as it was.", "In our tests the cohesive energies of 22 transition metals missed by 0.4 eV per atom on average, and a compound carries its elements' errors in proportion.", "In our tests the cohesive energies of Th to Cm missed by up to 1 eV per atom.", "The states at the Fermi level are averaged over about 0.1 eV.", "A label such as Te1 counts that element's sites, in the structure's order.", "The formation energy is relative to bcc K, fcc Cu, α-U and trigonal Te.", "Our list of phases has no other structure of this formula, so none was compared.", "A partly filled 5f shell has several states in r²SCAN, and a calculation can end in one that is up to 0.1 eV per atom above the lowest, with another gap and another ranking of the magnetic orders. In our tests, r²SCAN's volumes for metals with moments on uranium ran from 4% too small to 7% too large.", "The moments on uranium are the spins alone, without the orbital moment, which opposes the spin and is usually as large or larger. The real moments on uranium, and their order, may be quite different, and in many such metals they vanish.", "Uranium has no stable isotope, so this crystal is radioactive.", "Its band edges weren't searched for again with spin–orbit coupling, so its gap with that may be too wide. Its two gaps alone don't show whether spin–orbit coupling has inverted the bands.", "r²SCAN+rVV10 can give a metal moments that are too large, or that the real one lacks, and can choose the wrong order."], "caution": "Some of these results are doubtful; see the notes after them.", "values": {"formation_energy_eV_per_atom": -0.869, "energy_above_hull_meV_per_atom": 0, "cohesive_energy_eV_per_atom": 3.77, "band_gap_eV": 0.0, "states_at_fermi_level_per_eV_per_atom": 0.27, "unenhanced_sommerfeld_coefficient_mJ_per_K2_per_mol_of_atoms": 0.63, "density_g_per_cm3": 5.92, "volume_Å3_per_atom": 29.71, "magnetic_order": "antiferromagnetic", "kind_of_order_is_decided_in_this_method": true, "net_moment_μB_per_formula_unit": 0.0, "formation_energy_with_spin_orbit_eV_per_atom": -0.865, "band_gap_with_spin_orbit_eV": 0.2, "dimensions_of_bonding": 3, "is_polar": false, "nearest_neighbours_Å": {"Cu–Te": 2.62, "U–Te": 3.05, "K–Te": 3.47}, "neighbours": {"K": "7 Te (2 at 3.47, 2 at 3.53 and 3 at 3.65 Å)", "Cu": "4 Te (1 at 2.62, 2 at 2.65 and 1 at 2.68 Å) and 2 Cu at 2.99 Å [CuTe₄ tetrahedron, angles 104 to 112°]", "U": "6 Te (2 at 3.05 and 4 at 3.07 Å) [UTe₆ octahedron]", "Te1": "3 Cu (2 at 2.65 and 1 at 2.68 Å), 1 U at 3.05 Å and 3 K (2 at 3.47 and 1 at 3.65 Å)", "Te2": "1 Cu at 2.62 Å, 2 U at 3.07 Å and 4 K (2 at 3.53 and 2 at 3.65 Å)"}, "shortest_distances_of_other_pairs_Å": {"Cu–U": 3.62, "K–Cu": 3.87, "K–K": 4.0}, "lowest_mixture_of_other_formulas": [{"formula": "K2UTe3", "space_group": "C2/m", "share_of_atoms": 0.333, "formation_energy_eV_per_atom": -1.228, "structure_is_from": "the Materials Project"}, {"formula": "KCuUTe3", "space_group": "Cmcm", "share_of_atoms": 0.333, "formation_energy_eV_per_atom": -0.937, "structure_is_from": "Alexandria"}, {"formula": "KCu2Te2", "space_group": "I4/mmm", "share_of_atoms": 0.278, "formation_energy_eV_per_atom": -0.491, "structure_is_by_analogy": true}, {"formula": "Cu", "share_of_atoms": 0.056}], "energy_above_that_mixture_meV_per_atom": -10}, "structure": {"cell": {"a": 15.728, "b": 4.329, "c": 8.35, "beta": 109.8}, "sites": [["K", "4i", 0.1343, 0, 0.5596], ["Cu", "4i", 0.317, 0, 0.0073], ["U", "2a", 0, 0, 0], ["Te", "4i", 0.2037, 0, 0.1848], ["Te", "4i", 0.4774, 0, 0.2429]], "relaxed_in": "r²SCAN+rVV10", "before_relaxation": {"source": "a calculated one from the Alexandria database", "space_group": "C2/m", "cell": {"a": 15.908, "b": 4.369, "c": 8.448, "beta": 109.39}, "sites": [["K", "4i", 0.1357, 0, 0.5648], ["Cu", "4i", 0.3198, 0, 0.0097], ["U", "2a", 0, 0, 0], ["Te", "4i", 0.2014, 0, 0.1802], ["Te", "4i", 0.4796, 0, 0.2409]]}}, "notes_on_the_results": {"notes": ["Through its 4 Te, Cu shares edges with 2 Cu and 2 U, and corners with 2 Cu (Cu–Te–Cu 110°) and 1 U. Through its 6 Te, U shares edges with 4 Cu and 2 U, and corners with 2 Cu. That count leaves out K.", "The relaxed crystal is itself among the listed phases, one from Alexandria.", "It has no gap, as the valence and conduction bands overlap, by at least 0.32 eV. DFT can miss strong correlation in the 5f bands of uranium, so the real states at the Fermi level may be quite different."]}, "run_times": {"relaxation_and_ground_state": ["The learned potential PET-OMat, first guess at the structure, which DFT may not use (9 atoms): 9 s on 4 vCPUs (AMD EPYC).", "r²SCAN+rVV10 single point (9 atoms, 36 k-points, spin-polarised): 17 s on 4 vCPUs (AMD EPYC).", "r²SCAN+rVV10 single point, 16 runs: from 12 s (9 atoms, 240 k-points, spin-polarised, light settings) to 2.1 min (18 atoms, 240 k-points, spin-polarised) on 16 vCPUs, summing to 12 min.", "r²SCAN+rVV10 relaxation, 3 runs (spin-polarised): from 5.0 min (18 atoms, 80 k-points, 5 steps) to 12 min (18 atoms, 36 k-points, 6 steps) on 16 vCPUs (Intel Xeon), summing to 23 min.", "r²SCAN+rVV10 single point with band energies, 2 runs (18 atoms, 240 k-points, spin-polarised): 81 s (bands at 19 k-points) and 2.1 min (bands at 125 k-points) on 16 vCPUs.", "r²SCAN+rVV10 single point with density of states (18 atoms, 48 k-points, 384-point k-mesh for the density of states, spin-polarised): 78 s on 16 vCPUs (AMD EPYC).", "r²SCAN+rVV10+SOC single point with density of states (18 atoms, 48 k-points, 384-point k-mesh for the density of states): 30 min on 16 vCPUs (AMD EPYC).", "r²SCAN+rVV10+SOC single point with band energies (18 atoms, 48 k-points, bands at 13 k-points): 88 s on 16 vCPUs (AMD EPYC).", "Together these used 19 vCPU-hours."]}}